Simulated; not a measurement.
{"material": "amorphous SiO₂/largely crystalline HfO₂ with an oxide layer of 50% In and 50% U", "family": "dipole layers between amorphous silica and largely crystalline hafnia", "design": {"dopant": "U", "codopant": "In", "share": 50}, "added_cations_1e14_per_cm2": {"In": 3.63, "U": 3.63}, "method": "Learned potentials made this structure. NEP89 quenched the two films, and PET-MAD relaxed them, and then, with every mass set to 25 u, melted the middle of the stack at 5000 K, held it at 3200 K for 4.5 ps, cooled it to 1400 K in 9 ps and then to 100 K, and relaxed it. r²SCAN at 500 eV (PAW, Γ point, dipole correction) then relaxed it for up to 12 steps, towards 0.12 eV/Å. Atoms tagged 0 stayed where the potentials put them, and those tagged 2 moved as one body. The undoped stacks' and crystalline oxides' values were calculated beforehand in the DFT code, with the same PAW files. A threshold shift is the vacuum step of a blank, which is the same stack with a layer of HfO₂, less this stack's.", "check_against_measurements": "This method missed its check: for six elements, differences between mean shifts were 0.32 V off, where 0.25 was allowed and predicting no change gives 0.44. That supports a large change's direction, and not its size. The other quantities are unchecked. No measured shift was compared for In. No measured shift was compared for U.", "limits": "There is no silicon channel, gate metal or fixed charge, and the layer was put at the interface by hand. The potentials have no explicit long-range electrostatics. PET-MAD's energies favour large dipoles more than r²SCAN's do, so it probably exaggerates differences between layers. The slab's free faces can set its gap. The melt's height is fixed by an assumed volume for each oxide, which the added thickness mostly repeats.", "note": "This is one small glass. Its step scatters from glass to glass by 0.6 to 1.2 V, depending on the layer, so only the mean of many is a prediction. A state's shares are as the DFT code divides it among the atoms, and another division would give other shares.", "zero_of_the_shifts": "The blank only adds HfO₂ to HfO₂, which should shift nothing, yet its vacuum step lies 0.26 ± 0.05 V from that of the stack with no layer, for an unknown cause. So the zero of these shifts is unsure by about that much, and those from the blank were mostly more negative than the measured ones. This layer's mean shift is negative from the blank and positive from the stack with no layer, so the calculation doesn't show which way it moves a threshold.", "threshold_shift_of_all_cells_V": {"mean": -0.14, "standard_error": 0.062, "cells": 125, "mean_from_the_stack_with_no_layer": 0.115}, "r2SCAN": {"vacuum_step_hafnia_less_silica_eV": -1.008, "slab_gap_eV": 1.476, "highest_filled_state_shares": {"Si": 0.0, "O": 0.94, "Hf": 0.04, "U": 0.01, "In": 0.0}, "lowest_empty_state_shares": {"Si": 0.0, "O": 0.11, "Hf": 0.0, "U": 0.89, "In": 0.0}, "threshold_shift_V": -0.41, "largest_force_left_eV_per_angstrom": 0.059, "dopants": {"In": {"effective_coordination_number": 5.06, "oxygen_bond_angstrom": 2.153, "share_of_its_oxygens_on_Si": 0.35, "share_of_its_oxygens_on_Hf": 0.6}, "U": {"effective_coordination_number": 5.02, "oxygen_bond_angstrom": 2.053, "share_of_its_oxygens_on_Si": 0.25, "share_of_its_oxygens_on_Hf": 0.55}}, "Si_O_Si_bridges": 41, "oxygens_on_one_Si": 14, "O_O_bonds": 0}, "structure_from_the_learned_potentials": {"cell_angstrom": [10.5, 10.5, 30.0], "elements": "Si O O Si Si Si Si O O Si Si O Si O O O O O O Si O O Si O O O O Si O Si O Si O O O O O O Si O O O Si O Si O Si Si O Si O Si Si O O Si O O O O O O O Si O Si O O O O O O O O O Hf Hf Hf O O O Hf O Hf O Hf O Hf Hf Hf O O O Hf O O Hf Hf O O Hf Hf O O O Hf O O Hf O O Hf O O O O O Hf Hf O O Hf O O Hf O O Hf Hf O O O O O O O O O O O Hf O O O O U O O O In O U In O O In O O O O O In U O O U O O O O", "tags": "00011000001101010111011001100101111101110100111110001101111001001010101012121222221222212211211211212121112211121121212211221222211121121121112211111111111111111111111111", "positions_angstrom": [[0.76, 0.581, 6.115], [4.452, 4.374, 8.281], [8.65, 3.185, 7.004], [1.007, 2.903, 12.633], [9.644, 4.689, 10.805], [4.683, 7.5, 6.815], [5.706, 1.906, 6.208], [0.191, 9.733, 6.822], [2.17, 0.05, 5.463], [8.631, 1.666, 6.415], [4.186, 4.626, 12.244], [0.201, 8.643, 11.736], [9.533, 9.768, 7.964], [0.288, 3.718, 11.436], [4.379, 6.017, 6.202], [3.197, 5.808, 12.747], [1.183, 1.844, 7.04], [1.984, 10.341, 10.923], [8.243, 4.492, 11.596], [2.818, 1.584, 16.127], [5.341, 3.475, 5.943], [4.253, 0.256, 12.426], [10.378, 1.439, 14.872], [3.704, 10.429, 7.718], [3.813, 7.754, 8.17], [4.368, 7.8, 10.55], [6.182, 4.814, 17.169], [9.352, 4.511, 7.608], [2.787, 3.875, 6.304], [10.085, 7.252, 12.296], [4.206, 8.718, 5.824], [7.018, 4.431, 12.665], [10.281, 9.882, 9.411], [3.78, 2.877, 16.092], [6.613, 2.365, 15.426], [6.54, 10.339, 16.978], [7.197, 1.58, 5.665], [6.88, 7.397, 9.484], [3.244, 4.347, 9.387], [7.27, 5.256, 14.083], [8.646, 0.603, 7.658], [3.795, 3.94, 10.826], [1.56, 3.396, 7.252], [2.054, 3.38, 8.797], [3.144, 7.377, 9.561], [0.488, 6.508, 13.463], [5.466, 9.632, 12.928], [3.121, 0.874, 11.362], [1.754, 8.155, 9.665], [7.62, 7.162, 7.963], [9.89, 1.242, 5.422], [4.726, 0.668, 8.748], [5.827, 8.497, 10.173], [2.285, 2.064, 12.068], [8.622, 8.436, 7.96], [0.891, 9.27, 10.43], [5.691, 5.247, 12.101], [3.96, 1.314, 10.019], [1.45, 3.953, 13.836], [9.582, 4.357, 9.204], [0.354, 4.46, 6.973], [0.138, 7.236, 16.061], [4.675, 0.869, 5.488], [4.265, 4.461, 6.657], [6.349, 0.218, 13.776], [3.661, 10.243, 6.092], [2.677, 5.841, 9.574], [8.454, 5.859, 7.379], [8.7, 7.532, 13.06], [5.608, 1.663, 7.825], [5.639, 9.882, 9.292], [6.298, 7.531, 7.076], [10.266, 5.016, 20.898], [6.712, 1.517, 24.576], [7.696, 5.013, 20.928], [5.274, 1.516, 23.05], [3.79, 3.262, 20.396], [0.03, 5.011, 23.046], [6.386, 10.265, 22.763], [9.157, 5.01, 24.514], [3.86, 6.771, 22.571], [0.024, 1.515, 23.047], [2.638, 3.372, 18.668], [5.272, 8.517, 23.056], [3.858, 10.269, 22.568], [7.859, 10.264, 24.148], [9.118, 3.256, 22.563], [9.003, 6.608, 20.424], [7.862, 6.763, 24.148], [7.863, 3.26, 24.146], [7.431, 9.856, 19.405], [9.65, 10.493, 15.037], [3.901, 8.521, 24.528], [6.271, 1.054, 19.092], [10.476, 3.188, 18.852], [9.112, 6.766, 22.563], [9.115, 10.413, 20.399], [3.732, 10.043, 20.494], [1.46, 8.516, 24.575], [2.192, 8.05, 17.811], [2.609, 6.766, 24.152], [4.044, 4.532, 17.258], [6.395, 3.264, 22.755], [4.715, 10.234, 18.793], [1.634, 9.612, 15.974], [9.013, 3.364, 20.41], [1.146, 3.263, 22.755], [6.718, 5.012, 24.576], [6.87, 8.523, 17.741], [6.616, 2.889, 12.855], [7.323, 7.01, 19.177], [2.611, 3.263, 24.149], [5.029, 5.0, 20.967], [9.729, 8.508, 20.85], [1.138, 6.765, 22.762], [2.516, 8.476, 20.335], [1.136, 10.266, 22.762], [6.358, 5.153, 19.335], [2.607, 10.267, 24.152], [9.153, 8.515, 24.518], [9.361, 2.378, 15.721], [1.245, 1.635, 19.062], [3.902, 1.516, 24.524], [3.868, 3.262, 22.567], [3.65, 6.817, 20.47], [6.387, 6.766, 22.764], [1.466, 5.013, 24.575], [0.023, 8.516, 23.048], [5.278, 5.013, 23.051], [6.273, 9.034, 11.651], [8.195, 4.317, 18.74], [0.097, 10.396, 18.882], [9.109, 10.266, 22.561], [2.493, 5.164, 20.469], [9.031, 5.068, 16.135], [6.713, 8.515, 24.578], [7.841, 1.671, 20.348], [5.003, 8.457, 20.98], [1.46, 1.519, 24.577], [5.111, 1.442, 20.864], [5.254, 2.032, 14.086], [10.354, 1.564, 20.884], [3.906, 5.014, 24.52], [9.152, 1.51, 24.521], [7.229, 7.547, 15.928], [0.282, 8.467, 17.597], [2.7, 7.523, 14.977], [5.241, 3.264, 18.969], [2.102, 5.234, 16.838], [5.764, 6.682, 14.697], [2.599, 1.416, 20.468], [2.147, 5.73, 14.605], [1.126, 4.991, 18.844], [2.514, 0.918, 17.578], [10.034, 6.251, 10.997], [7.703, 0.471, 15.453], [4.967, 8.474, 13.932], [7.481, 2.06, 17.751], [4.904, 8.149, 16.874], [10.453, 1.869, 13.301], [4.244, 5.476, 15.412], [8.921, 6.772, 14.926], [3.389, 9.129, 16.34], [8.901, 8.802, 17.43], [1.369, 1.736, 15.433], [7.941, 3.627, 16.711], [4.476, 6.064, 18.722], [4.131, 3.479, 13.374], [10.356, 6.67, 18.843], [3.82, 0.572, 15.261]]}, "structure_after_r2SCAN": {"cell_angstrom": [10.5, 10.5, 30.0], "elements": "Si O O Si Si Si Si O O Si Si O Si O O O O O O Si O O Si O O O O Si O Si O Si O O O O O O Si O O O Si O Si O Si Si O Si O Si Si O O Si O O O O O O O Si O Si O O O O O O O O O Hf Hf Hf O O O Hf O Hf O Hf O Hf Hf Hf O O O Hf O O Hf Hf O O Hf Hf O O O Hf O O Hf O O Hf O O O O O Hf Hf O O Hf O O Hf O O Hf Hf O O O O O O O O O O O Hf O O O O U O O O In O U In O O In O O O O O In U O O U O O O O", "tags": "00011000001101010111011001100101111101110100111110001101111001001010101012121222221222212211211211212121112211121121212211221222211121121121112211111111111111111111111111", "positions_angstrom": [[0.76, 0.581, 6.115], [4.452, 4.374, 8.281], [8.65, 3.185, 7.004], [1.071, 2.861, 12.504], [9.672, 4.677, 10.78], [4.683, 7.5, 6.815], [5.706, 1.906, 6.208], [0.191, 9.733, 6.822], [2.17, 0.05, 5.463], [8.631, 1.666, 6.415], [4.264, 4.649, 12.202], [0.173, 8.636, 11.726], [9.533, 9.768, 7.964], [0.361, 3.738, 11.357], [4.379, 6.017, 6.202], [3.215, 5.806, 12.635], [1.183, 1.844, 7.04], [1.977, 10.338, 10.948], [8.291, 4.409, 11.588], [2.758, 1.444, 15.89], [5.341, 3.475, 5.943], [4.295, 0.228, 12.365], [10.361, 1.311, 14.549], [3.704, 10.429, 7.718], [3.813, 7.754, 8.17], [4.373, 7.783, 10.548], [6.287, 4.751, 16.859], [9.352, 4.511, 7.608], [2.787, 3.875, 6.304], [10.069, 7.224, 12.234], [4.206, 8.718, 5.824], [7.102, 4.308, 12.678], [10.281, 9.889, 9.41], [3.698, 2.752, 15.785], [6.392, 2.36, 15.436], [6.504, 10.111, 16.72], [7.197, 1.58, 5.665], [6.877, 7.382, 9.478], [3.25, 4.354, 9.374], [7.457, 5.001, 14.14], [8.646, 0.603, 7.658], [3.963, 4.001, 10.759], [1.56, 3.396, 7.252], [2.054, 3.38, 8.797], [3.14, 7.371, 9.558], [0.506, 6.45, 13.361], [5.52, 9.624, 12.89], [3.149, 0.848, 11.319], [1.762, 8.165, 9.678], [7.62, 7.162, 7.963], [9.89, 1.242, 5.422], [4.726, 0.668, 8.748], [5.829, 8.484, 10.156], [2.41, 2.118, 11.969], [8.622, 8.436, 7.96], [0.882, 9.274, 10.432], [5.788, 5.29, 12.279], [3.963, 1.328, 9.993], [1.419, 3.869, 13.757], [9.582, 4.357, 9.204], [0.354, 4.46, 6.973], [0.371, 7.134, 15.874], [4.675, 0.869, 5.488], [4.265, 4.461, 6.657], [6.394, 0.22, 13.712], [3.661, 10.243, 6.092], [2.658, 5.838, 9.568], [8.454, 5.859, 7.379], [8.68, 7.401, 13.016], [5.608, 1.663, 7.825], [5.627, 9.877, 9.299], [6.298, 7.531, 7.076], [10.397, 4.83, 20.56], [6.87, 1.315, 24.252], [7.855, 4.817, 20.589], [5.432, 1.314, 22.726], [3.988, 3.013, 20.092], [0.187, 4.809, 22.722], [6.544, 10.062, 22.439], [9.315, 4.808, 24.19], [4.018, 6.569, 22.246], [0.182, 1.313, 22.723], [2.785, 3.218, 18.427], [5.43, 8.315, 22.732], [4.016, 10.067, 22.243], [8.017, 10.062, 23.824], [9.276, 3.053, 22.238], [9.142, 6.431, 20.13], [8.02, 6.561, 23.824], [8.021, 3.058, 23.822], [7.512, 9.667, 19.103], [9.676, 10.389, 14.873], [4.059, 8.319, 24.204], [6.42, 0.884, 18.655], [10.599, 3.024, 18.572], [9.27, 6.563, 22.239], [9.202, 10.23, 20.097], [3.865, 9.848, 20.187], [1.618, 8.314, 24.251], [2.453, 7.937, 17.619], [2.767, 6.563, 23.828], [4.168, 4.355, 17.003], [6.553, 3.062, 22.43], [4.74, 10.082, 18.418], [1.821, 9.439, 15.823], [9.123, 3.155, 20.096], [1.304, 3.061, 22.431], [6.876, 4.81, 24.252], [7.018, 8.32, 17.507], [6.597, 2.799, 12.792], [7.456, 6.795, 18.878], [2.769, 3.061, 23.825], [5.186, 4.751, 20.64], [9.839, 8.331, 20.491], [1.296, 6.563, 22.438], [2.604, 8.313, 20.107], [1.294, 10.064, 22.437], [6.486, 4.966, 19.043], [2.765, 10.064, 23.828], [9.311, 8.313, 24.194], [9.217, 2.369, 15.049], [1.342, 1.48, 18.84], [4.06, 1.314, 24.2], [4.025, 3.06, 22.242], [3.734, 6.643, 20.181], [6.545, 6.564, 22.44], [1.624, 4.811, 24.251], [0.181, 8.314, 22.724], [5.436, 4.811, 22.727], [6.312, 8.993, 11.63], [8.186, 3.948, 18.405], [0.202, 10.23, 18.592], [9.267, 10.064, 22.237], [2.612, 5.001, 20.239], [9.326, 4.88, 16.088], [6.871, 8.312, 24.254], [7.952, 1.482, 19.972], [5.138, 8.261, 20.623], [1.618, 1.317, 24.252], [5.258, 1.248, 20.5], [5.156, 1.976, 13.992], [10.46, 1.369, 20.574], [4.064, 4.812, 24.196], [9.31, 1.308, 24.197], [7.383, 7.392, 15.712], [0.479, 8.334, 17.423], [2.836, 7.415, 14.82], [5.398, 3.037, 18.568], [2.194, 5.082, 16.601], [5.877, 6.579, 14.521], [2.727, 1.226, 20.203], [2.201, 5.65, 14.498], [1.254, 4.806, 18.632], [2.552, 0.792, 17.348], [10.014, 6.25, 10.926], [7.755, 0.442, 15.36], [5.043, 8.473, 13.929], [7.88, 1.672, 17.309], [5.048, 7.855, 16.691], [10.593, 1.66, 12.98], [4.338, 5.374, 15.206], [9.092, 6.563, 14.842], [3.626, 9.009, 16.178], [9.074, 8.589, 17.24], [1.284, 1.602, 15.269], [7.957, 3.529, 16.335], [4.558, 5.83, 18.45], [4.136, 3.488, 13.29], [10.51, 6.517, 18.557], [3.798, 0.456, 15.046]]}, "run_times": ["melt and quench of 2 cells with the learned potential PET-MAD, 64 runs (170 atoms): 2,720 to 5,560 s each on 4 vCPUs (AMD EPYC, Intel Xeon).", "r²SCAN relaxation, 128 runs (170 atoms): 458 to 3,159 s each on 16 vCPUs (AMD EPYC, Intel Xeon).", "HSE06 single point, 4 runs (170 atoms): 828 to 1,350 s each on 16 vCPUs (AMD EPYC, Intel Xeon)."]}